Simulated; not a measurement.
{"formula": "CaNiGa6", "space_group": "P4/mmm", "property": "surface energy and work function", "of": {"face": "(0 0 1)", "terminations": ["Ca, with Ga at 1.21 Å beneath it as cut", "Ga, with 2 Ga at 1.52 Å beneath it as cut"]}, "method": {"name": "r²SCAN on a slab", "program": "dft", "known_error": "In our r²SCAN tests, work functions were 0.2 eV too low on average and up to 0.7 (37 faces of 16 crystals), and five elements' mean surface energies within 21% of measurement; compounds' are untested."}, "notes": ["The surface stress is rough: in our test on one face of a metal, it went from 0.8 to 1.9 N/m with the mesh and the thickness.", "The cut breaks 45.8 Ca–Ga (3.19 to 3.43 Å) and 5.7 Ga–Ga (2.41 Å) bonds per nm², for the two new faces together.", "The slab's two sides differ, so its energy and stress are their means, and any pair of numbers is in the order of the terminations.", "The slab is bare and stoichiometric. A learned potential (PET-OMat) chose its cut and starting positions, from which r²SCAN relaxed it, with its middle held. A reconstruction may have been missed, and no other thickness was tried."], "values": {"mean_surface_energy_J_per_m2": 1.08, "work_function_eV": [2.67, 4.73], "mean_tensile_surface_stress_averaged_over_directions_N_per_m": 1.7, "outer_atoms_move_out_from_slab_middle_A": [{"Ca": -0.44}, {"Ga": 0.35}]}, "structure": {"cell": {"a": 4.18, "c": 8.065}, "sites": [["Ca", "1a", 0, 0, 0], ["Ni", "1b", 0, 0, 0.5], ["Ga", "2h", 0.5, 0.5, 0.1496], ["Ga", "4i", 0, 0.5, 0.3377]], "relaxed_in": "r²SCAN", "starting_structure": "a calculated one from the Open Quantum Materials Database", "slab": {"atoms": 16, "thickness_A": 16.1, "surface_cell": {"a": 4.18, "b": 4.18, "gamma": 90.0}}}, "ground_state": {"method": "r²SCAN", "program": "dft", "energy_above_hull_meV_per_atom": 3, "magnetic_order": "none"}, "notes_on_the_results": {"notes": ["Another cut of this face gives 0.98 J/m²."]}, "run_times": {"this_property": ["The learned potential PET-OMat, first guess at the structure, which DFT may not use (8 atoms): 11 s on 4 vCPUs (AMD EPYC).", "The learned potential PET-OMat, screening and relaxations of candidate slabs, 3 runs (at most 112 atoms): from 30 s (1 face) to 4.9 min (12 faces) on 16 vCPUs (AMD EPYC), summing to 6.1 min.", "r²SCAN relaxation in a fixed cell, 4 runs (cell with vacuum): from 16 s (16 atoms, 81 k-points, 5 steps) to 49 s (32 atoms, 36 k-points, 6 steps) on 16 vCPUs (AMD EPYC), summing to 2.3 min.", "r²SCAN single point, 4 runs: from 18 s (16 atoms, 819 k-points) to 42 s (32 atoms, 65 k-points, cell with vacuum) on 16 vCPUs, summing to 2.2 min.", "r²SCAN single point, 4 runs: from 44 s (8 atoms, 1,521 k-points) to 96 s (8 atoms, 1,495 k-points) on 4 vCPUs (Intel Xeon), summing to 4.4 min.", "Together these used 3.1 vCPU-hours.", "These runs were for 4 cuts of its faces together."]}}